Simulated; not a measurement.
{"formula": "Ga4SnSb2Se", "space_group": "I-42m", "property": "dielectric response", "method": {"name": "r²SCAN perturbation theory for the field, and r²SCAN+rVV10 finite displacements for the vibrations, at 0 K", "program": "dft", "known_error": "In our tests against measurements, in r²SCAN, electronic permittivities of main-group and closed-shell compounds were typically 4% too high (65 crystals), and static ones under 20 were 4% off (85, mostly measured at room temperature)."}, "notes": ["In our tests on crystals that have gaps under 1.5 eV and no Pb or Bi, the electronic permittivity was up to 40% off.", "The indices and the reflectance, at normal incidence, hold well below the gap and above the vibrations, and the polarisability is by Clausius and Mossotti's relation. A single permittivity is a mean over directions, and the single index and the reflectance follow from the mean electronic permittivity. The principal indices are listed lowest first, and the birefringence is their spread.", "Tensors have x along a and y in the plane of a and b, and a Born tensor is that of the atom at its site's listed position, with a row for each direction of the field.", "The listed frequencies are harmonic, at Γ and transverse, with each degenerate set given once. Stability away from Γ wasn't calculated.", "The static permittivity is for a cell that keeps its shape, so it leaves out any part from a piezoelectric strain.", "The remaining notes are on the crystal's structure and ground state.", "The ground state's two gaps alone don't show whether spin–orbit coupling has inverted the bands.", "With spin–orbit coupling a gap in r²SCAN+rVV10 is usually too narrow, unless the bands are inverted, so it needn't be nearer the real one than the gap without."], "caution": "Some of these results are doubtful; see the notes after them.", "values": {"static_permittivity": 18.1, "electronic_permittivity": 15.4, "ionic_permittivity": 2.62, "refractive_index": 3.93, "principal_refractive_indices": [3.893, 3.893, 4.004], "birefringence": 0.112, "reflectance_below_the_gap": 0.353, "electronic_polarisability_Å3_per_formula_unit": 43.4, "static_permittivity_tensor": [[17.5, 0, 0], [0, 17.5, 0], [0, 0, 19.2]], "electronic_permittivity_tensor": [[15.2, 0, 0], [0, 15.2, 0], [0, 0, 16.0]], "born_charges_e": [{"site": "Ga", "mean": 1.8, "tensor": [[1.8, -0.12, -0.32], [-0.12, 1.8, -0.32], [-0.25, -0.25, 1.8]]}, {"site": "Sn", "mean": -0.13, "tensor": [[-0.47, 0, 0], [0, -0.47, 0], [0, 0, 0.57]]}, {"site": "Sb", "mean": -1.71, "tensor": [[-1.57, -0.26, 0], [0.26, -1.57, 0], [0, 0, -1.99]]}, {"site": "Se", "mean": -3.65, "tensor": [[-3.59, 0, 0], [0, -3.59, 0], [0, 0, -3.78]]}], "infrared_active_frequencies_cm-1": [55, 74, 85, 144, 156, 184, 190, 219, 232, 237], "permittivity_that_each_adds": [0.02, 0.0, 0.14, 0.38, 0.23, 0.56, 0.52, 0.35, 0.3, 0.14], "other_optical_frequencies_cm-1": [78, 169, 187, 211, 213], "highest_polar_longitudinal_frequency_cm-1": 240}, "structure": {"cell": {"a": 6.032, "c": 12.081}, "sites": [["Ga", "8i", 0.2473, 0.2473, 0.3778], ["Sn", "2a", 0, 0, 0], ["Sb", "4d", 0, 0.5, 0.25], ["Se", "2b", 0, 0, 0.5]], "relaxed_in": "r²SCAN+rVV10", "starting_structure": "a calculated one from the Alexandria database"}, "ground_state": {"method": "r²SCAN+rVV10", "program": "dft", "energy_above_hull_meV_per_atom": 47, "magnetic_order": "none"}, "notes_on_the_results": {"notes": ["The least direct gap is only 0.35 eV in r²SCAN, whose gaps are usually too narrow, so the electronic permittivity and the figures that follow from it may be too large. In our tests r²SCAN's ε∞ was 7% above measurement in GaAs, but 29% in Cu₂O, whose band edge has d states.", "Of the 2.62 that the ions add to the mean permittivity, 0.56 comes from the vibration at 184 cm⁻¹ (kinetic energy 48% Ga, 30% Sb and 15% Sn), 0.52 from that at 190 cm⁻¹ (41% Ga, 31% Se and 25% Sb) and 0.38 from that at 144 cm⁻¹ (45% Se, 35% Sb and 19% Sn). The lowest vibration that adds 0.1 or more is at 85 cm⁻¹ (46% Ga, 40% Sn and 12% Se), and adds 0.14. The polar vibrations' mean frequency, weighted by what each adds and taken over inverse squares, is 167 cm⁻¹. That leaves out those under 85 cm⁻¹, which together add only 0.02.", "The lowest optical vibration's kinetic energy is 46% Ga, 27% Sb and 20% Sn, and the highest one's 65% Ga, 24% Sn and 10% Sb.", "Spin–orbit coupling may invert the bands, and these values, which leave it out, could then be far off.", "The remaining notes are on the crystal's structure and ground state.", "In r²SCAN+rVV10, a gap as narrow as this crystal's is often half the real one, or less."]}, "run_times": {"this_property": ["r²SCAN+rVV10 finite-difference Γ-point phonons with their ground state (8 atoms, 200 k-points): 2.8 min on 4 vCPUs (Intel Xeon 6975P-C).", "r²SCAN DFPT permittivity and Born charges with their ground state (8 atoms, 200 k-points, further k-points of its own for the field's response): 15 min on 4 vCPUs (AMD EPYC 7R43).", "Together these used 70 vCPU-minutes."]}}